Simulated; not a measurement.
{"formula": "SmCuO2", "space_group": "R-3m", "property": "band gap under pressure", "method": {"name": "r²SCAN, from cells of slightly less and more volume with the shape and atoms relaxed, at 0 K", "program": "our DFT code", "known_error": "In our tests of r²SCAN on nine mostly stiff crystals without moments, the gap's dE/d ln V was on average 1.0 eV from the measured one and its dE/dP 7 meV per GPa, though a soft crystal's error per GPa can be many times that; none of those tests used our PAW files with 4f in the core."}, "notes": ["With 4f held in the core, the band edges are those of the other electrons, and the real crystal may have a 4f level between them.", "The remaining notes are on the crystal's structure and ground state.", "Sm is calculated as trivalent, with its 4f electrons held in the core, so their moment and levels are left out. Its PAW file is pslibrary's, regenerated with an added f projector that was set by agreement with VASP.", "r²SCAN binds monovalent Cu in oxides too weakly against divalent Cu and the metal, by about 0.1 eV for each Cu atom in our test against measurement. So it makes Cu₂O unstable against CuO and Cu, though the real one is stable. Sm's empty 4f level may really lie below the conduction band, and narrow the gap.", "r²SCAN puts Cu's and Ag's filled d levels too high, so such a compound's gap is typically 0.8 to 1.5 eV too narrow, and can close."], "caution": "Some of these results are doubtful; see the notes after them.", "structure": {"cell": {"a": 3.664, "c": 17.006}, "sites": [["Sm", "3a", 0, 0, 0], ["Cu", "3b", 0, 0, 0.5], ["O", "6c", 0, 0, 0.3941]], "relaxed_in": "r²SCAN", "starting_structure": "a measured one from the Crystallography Open Database"}, "values": {"gap_slope_with_pressure_meV_per_GPa": 4.0, "gap_slope_with_log_volume_eV": -0.49, "least_direct_gap_slope_with_log_volume_eV": -0.36, "hydrostatic_bulk_modulus_GPa": 120}, "ground_state": {"method": "r²SCAN", "program": "our DFT code", "energy_above_hull_meV_per_atom": 35, "band_gap_eV": 2.77, "magnetic_order_without_4f_moments": "none"}, "notes_on_the_results": {"notes": ["With 2% less and more volume (steps of 0.02 in ln V), and the shape and atoms relaxed, the pressure changes by +2.51 and −2.31 GPa, which is a bulk modulus of 120 GPa. Each 1% of volume changes a by 0.41% and c by 0.18%.", "The r²SCAN gap changes by +9 meV when squeezed and by −10 meV when stretched, so dE/d ln V is −0.49 eV and dE/dP is 4.0 meV per GPa.", "The least direct gap changes by +6 meV when squeezed and by −8 meV when stretched, so its dE/d ln V is −0.36 eV and its dE/dP is 3.0 meV per GPa.", "A slope of under 1 eV in the volume is within the method's error, so even its sign is unsure."]}, "run_times": {"this_property": ["Our DFT code, r²SCAN relaxation in a fixed cell, 5 runs (4 atoms, 700 k-points): from 9 s (1 step) to 12 s (3 steps) on 4 vCPUs (AMD EPYC), summing to 54 s.", "Our DFT code, r²SCAN single point with band energies, 3 runs (4 atoms, 196 k-points, bands at 37 k-points): 5 to 6 s each on 4 vCPUs (AMD EPYC), summing to 16 s.", "Together these used 4.7 vCPU-minutes."]}}